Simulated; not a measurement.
{"formula": "Y3Au3Bi4", "space_group": "I-43d", "property": "point defect", "of": {"defect": "Au vacancy"}, "method": {"name": "HSE06 supercell at one k-point, with the atoms held where r²SCAN+rVV10 left them after a search in PBEsol, and corrected for its size", "program": "VASP 6.6.1, with our DFT code for the band gap and the permittivities, and pydefect 0.10.1 for the correction"}, "notes": ["Charges from +1 to −1 were calculated, in a supercell of 60 atoms whose images lie 10.1 Å apart. There, at one mean-value k-point, away from Γ, VASP relaxed five defect structures with PBEsol, and then, with r²SCAN+rVV10, the best at each charge that the defect held. A relaxation stops, often at its first step in the second functional, once it is predicted to gain under 4 meV more in the first or 8 meV in the second, and that gain is counted. One that runs out of steps may have up to 50 meV left. The size correction (after Kumagai and Oba) uses a static permittivity of 38.", "A shallow level's depth isn't the hybrid's own, since the model takes its mass and permittivity from the study in r²SCAN.", "The remaining notes are on the crystal's structure and ground state.", "Without spin–orbit coupling, the gap in r²SCAN+rVV10 of a compound of Pb, Bi or Po can be far wider than the real one, as it is in PbTe and Bi₂Te₃.", "With spin–orbit coupling a gap in r²SCAN+rVV10 is usually too narrow, so it needn't be nearer the real one than the gap without."], "caution": "Some of these results are doubtful; see the notes after them.", "structure": {"cell": {"a": 10.061}, "sites": [["Y", "12a", 0.375, 0, 0.25], ["Au", "12b", 0.875, 0, 0.25], ["Bi", "16c", 0.0904, 0.0904, 0.0904]], "relaxed_in": "r²SCAN+rVV10", "starting_structure": "a calculated one from the Alexandria database"}, "values": {"host_band_gap_eV": 0.74, "stable_charges": [0, -1], "transition_levels": [{"charges": "0/-1", "above_valence_band_eV": 0.0, "below_conduction_band_eV": 0.74, "kind": "shallow acceptor"}]}, "ground_state": {"method": "r²SCAN+rVV10", "program": "our DFT code", "energy_above_hull_meV_per_atom": 0, "magnetic_order": "none"}, "notes_on_the_results": {"notes": ["VASP then ran HSE06 on two of the defect's structures and on the perfect cell, with the atoms held. Those are the states that were stable in r²SCAN or might become so, and the hybrid hasn't tested any other charge. The valence-band top is the perfect cell's highest level, moved by r²SCAN's step from its k-point to the true top, and the gap of 0.7 eV is HSE06's by our DFT code. These values leave out spin–orbit coupling, which narrows the ground state's gap by 0.18 eV.", "As the Fermi level rises through the gap, the defect's charge goes from 0 to −1. (0/−1) is shallow: no deeper state of its hole was found, and a hydrogen-like model with a calculated band mass of 0.72 free-electron masses binds it by under 0.01 eV. No positive state was found to be stable in the gap.", "Counting from the valence-band top, the study from r²SCAN+rVV10's energies, in the same gap, has (0/−1) shallow, under 0.01 eV from the valence-band top by a hydrogen-like model.", "At a charge of −1, its 4 nearest Bi (at first 2.85 Å away) move about 0.2 Å inwards, and its 4 nearest Y (at first 3.08 Å away) move about 0.05 Å inwards.", "In HSE06 some of the charge is in a band at a charge of 0, so that state is left out.", "These further numbers aren't settled. A state at a charge of 0 isn't counted, since some of the charge is in a band. If it is counted, then by HSE06's own states, at 0 and −1, (0/−1) lies 0.11 eV above the valence-band top. The energy of so spread a hole depends on the cell. At its one k-point, the perfect crystal's highest filled level lies 0.14 eV below the valence-band top, and the hole gains up to 0.09 eV by exchange with itself.", "The remaining notes are on the crystal's structure and ground state.", "The ground state's band edges weren't searched for again with spin–orbit coupling, so its gap with that may be too wide."], "on_the_method": {"known_error": "This sort of defect wasn't checked systematically, but donors' levels deeper than 0.1 eV were 0.3 eV from measured ones on average, and anion vacancies' 0.5 eV."}}, "run_times": {"this_property": ["Our DFT code, r²SCAN single point, 2 runs (20 atoms): 17 s (3×3×3 k-mesh) and 31 s (5×5×5 k-mesh) on 4 vCPUs (AMD EPYC).", "Our DFT code, r²SCAN single point with band energies, 3 runs (20 atoms, 4×4×4 k-mesh): from 13 s (bands at 20 k-points) to 18 s (bands at 19 k-points) on 16 vCPUs (AMD EPYC), summing to 47 s.", "Our DFT code, r²SCAN single point with band energies (20 atoms, 32 k-points, bands at 4 k-points): 23 s on 4 vCPUs (AMD EPYC).", "Our DFT code, HSE06 single point with band energies (20 atoms, 3×3×3 k-mesh, bands at 3 k-points): 2.8 min on 16 vCPUs (AMD EPYC).", "Our DFT code, r²SCAN DFPT Γ-point phonons, permittivity and Born charges with their ground state (20 atoms, 5×5×5 k-mesh, further k-points of its own for the field's response): 4.3 min on 16 vCPUs (AMD EPYC).", "pydefect, finite-size charge corrections, 5 runs: 2 to 3 s each on 4 vCPUs (AMD EPYC), summing to 14 s.", "Its runs, timed or not, include those on the perfect crystal, and the semilocal search for the defect's structures."]}}